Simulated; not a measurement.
{"formula": "Ba2Al", "space_group": "I4/mmm", "property": "orbital make-up of the electronic states", "method": {"name": "r²SCAN+rVV10, with Löwdin's projections of the states", "program": "our DFT code", "known_error": "In our tests on 61 crystals, our DFT code and VASP agreed within 0.05 eV on a centre and 1 point on a share nine times in ten, but another choice of orbitals often changes a share by 10 to 60% of itself, and typically moves a centre by 0.1 eV, or by 0.3 for an early metal's d and 0.7 for a metal's p."}, "notes": ["Our DFT code projects the states on free atoms' orbitals, made orthogonal by Löwdin's method, and our own script averages over energy, so counts and shares are approximate.", "A shell's centre is the mean energy of the middle 80% of its filled states, over all its element's atoms, and its marks are the means around their 10% and 90% points. Its count includes its share of the bonds, so a formally empty shell has one too.", "Energies are from the Fermi level, and states are counted down to −17 eV. A shell may have gaps between its marks, so its centre is a mean and needn't be a level. Weight in a distant band can pull a mark far out, and the centre too.", "Densities of states are of both spins, and are converged to about 5%, except beside narrow peaks and in dips. Those at the Fermi level are averaged over about 0.1 eV, so beside a steep edge they take in its tail.", "The rest of the states lies in shells that aren't named, such as most elements' outer s, or in no orbital, as between the atoms. Most metals' empty p shells aren't projected on, so their neighbours' counts and shares take in part of that weight.", "The empty d shell of Ba is projected on for the shares, and not for the counts.", "The d shell of Ba is wide enough to take in part of the neighbours' states, so its weight at the Fermi level can be too high.", "These states are calculated without spin–orbit coupling, which would split Ba 5p."], "caution": "The crystal's structure or ground state is in some doubt; see the notes after the results.", "structure": {"cell": {"a": 4.212, "c": 15.126}, "sites": [["Ba", "4e", 0, 0, 0.3743], ["Al", "2a", 0, 0, 0]], "relaxed_in": "r²SCAN+rVV10", "starting_structure": "a calculated one from the Alexandria database"}, "values": {"filled_shells": {"Ba 5p": {"electrons_per_atom": 6.0, "centre_eV": -14.3, "lower_mark_eV": -14.6, "upper_mark_eV": -14.1}, "Al 3p": {"electrons_per_atom": 2.9, "centre_eV": -1.02, "lower_mark_eV": -4.1, "upper_mark_eV": -0.3}}, "states_at_the_fermi_level_per_eV_per_atom": 0.6, "mean_states_per_eV_per_atom_in_ranges_from_the_fermi_level": {"−1.5 to 0 eV": 0.95, "−0.3 to 0 eV": 0.62, "0 to 0.3 eV": 0.71, "0 to 1.5 eV": 1.24}, "shares_at_the_fermi_level_percent": {"Ba 5d": 51, "Al 3p": 32, "the rest": 17}, "states_at_the_fermi_level_per_eV_per_atom_of_its_element": {"Ba 5d": 0.46, "Al 3p": 0.58}}, "ground_state": {"method": "r²SCAN+rVV10", "program": "our DFT code", "energy_above_hull_meV_per_atom": 62, "magnetic_order": "antiferromagnetic", "kind_of_order_is_decided_in_this_method": false}, "notes_on_the_results": {"notes": ["Within 1.5 eV of the Fermi level the density of states, per eV and atom and averaged over about 0.1 eV, is highest (2.04) at +1.30 eV. Within 1.5 eV of the Fermi level it is lowest (0.59) at −0.05 eV.", "The remaining notes are on the crystal's structure and ground state.", "Another structure of this formula, one from Alexandria in space group C2/m, lies 24 meV per atom below the crystal.", "The magnetic order is undecided, since the lowest states are too close to rank with confidence. Only some starts reach its moments, and DFT often gives such a metal moments that the real one lacks, so this one's may not be real."]}, "run_times": {"this_property": ["Our DFT code, r²SCAN+rVV10 single point with density of states, 2 runs (6 atoms, 294 k-points, 1,584-point k-mesh for the density of states, spin-polarised): 35 to 48 s each on 16 vCPUs (AMD EPYC).", "Of these, the runs added for the analysis of the shells (methods run: r²SCAN+rVV10) used 13 vCPU-minutes.", "Of these, the runs added for the analysis of the Fermi level (methods run: r²SCAN+rVV10) used 9.3 vCPU-minutes.", "A calculation may also rest on runs that weren't added for it."]}}